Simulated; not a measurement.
{"formula": "ZnGaAlF6", "space_group": "P312", "property": "dielectric response", "method": {"name": "r²SCAN perturbation theory, at 0 K", "program": "dft", "known_error": "In our tests against measurements, in r²SCAN, electronic permittivities of main-group and closed-shell compounds were typically 4% too high (65 crystals), and static ones under 20 were 4% off (85, mostly measured at room temperature)."}, "notes": ["The indices and the reflectance, at normal incidence, hold well below the gap and above the vibrations, and the polarisability is by Clausius and Mossotti's relation. A single permittivity is a mean over directions, and the single index and the reflectance follow from the mean electronic permittivity. The principal indices are listed lowest first, and the birefringence is their spread.", "Tensors have x along a and y in the plane of a and b, and a Born tensor is that of the atom at its site's listed position, with a row for each direction of the field.", "The listed frequencies are harmonic, at Γ and transverse, with each degenerate set given once. Stability away from Γ wasn't calculated.", "The static permittivity is for a cell that keeps its shape, so it leaves out any part from a piezoelectric strain.", "The remaining notes are on the crystal's structure and ground state.", "The gap of a halide in r²SCAN is typically 25 to 35% too narrow, by our tests."], "structure": {"cell": {"a": 5.162, "c": 5.583}, "sites": [["Zn", "1a", 0, 0, 0], ["Ga", "1d", "1/3", "2/3", 0.5], ["Al", "1e", "2/3", "1/3", 0], ["F", "6l", 0.3644, 0.0572, 0.8156]], "relaxed_in": "r²SCAN", "starting_structure": "a calculated one from the Alexandria database"}, "values": {"static_permittivity": 17.0, "electronic_permittivity": 2.38, "ionic_permittivity": 14.6, "refractive_index": 1.54, "principal_refractive_indices": [1.539, 1.539, 1.547], "birefringence": 0.007, "reflectance_below_the_gap": 0.045, "electronic_polarisability_Å3_per_formula_unit": 9.68, "static_permittivity_tensor": [[10.4, 0, 0], [0, 10.4, 0], [0, 0, 30.2]], "electronic_permittivity_tensor": [[2.37, 0, 0], [0, 2.37, 0], [0, 0, 2.39]], "born_charges_e": [{"site": "Zn", "mean": 2.25, "tensor": [[2.36, 0, 0], [0, 2.36, 0], [0, 0, 2.02]]}, {"site": "Ga", "mean": 1.74, "tensor": [[1.5, 0, 0], [0, 1.5, 0], [0, 0, 2.22]]}, {"site": "Al", "mean": 2.95, "tensor": [[3.06, 0, 0], [0, 3.06, 0], [0, 0, 2.74]]}, {"site": "F", "mean": -1.16, "tensor": [[-1.14, -0.04, 0.2], [-0.03, -1.17, -0.44], [0.21, -0.4, -1.16]]}], "infrared_active_frequencies_cm-1": [53, 63, 117, 131, 181, 222, 254, 340, 363, 405, 423, 558, 566], "permittivity_that_each_adds": [8.77, 3.77, 0.0, 0.04, 0.2, 0.32, 0.54, 0.01, 0.0, 0.09, 0.33, 0.22, 0.33], "other_optical_frequencies_cm-1": [217, 452, 527], "highest_polar_longitudinal_frequency_cm-1": 645}, "ground_state": {"method": "r²SCAN", "program": "dft", "energy_above_hull_meV_per_atom": 118, "magnetic_order": "none"}, "notes_on_the_results": {"notes": ["Of the 14.6 that the ions add to the mean permittivity, 8.77 comes from the vibration at 53 cm⁻¹ (kinetic energy 70% Ga and 26% F) and 3.77 from that at 63 cm⁻¹ (74% Ga and 16% F). The polar vibrations' mean frequency, weighted by what each adds and taken over inverse squares, is 60 cm⁻¹.", "The lowest optical vibration's kinetic energy is 70% Ga and 26% F, and the highest one's 58% Al and 41% F."]}, "run_times": {"this_property": ["r²SCAN DFPT Γ-point phonons, permittivity and Born charges with their ground state (9 atoms, 81 k-points, further k-points of its own for the field's response): 32 s on 16 vCPUs (Intel Xeon)."]}}